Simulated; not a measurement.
{"formula": "Y5TaN6", "space_group": "C2/m", "property": "band gap", "method": {"name": "HSE06, without phonons or spin–orbit coupling, but for the values that name the coupling", "program": "dft", "known_error": "In our tests HSE06 closed several narrow gaps, of up to 0.3 eV, and an optical one of 0.75 eV. A zero can also be false where the real crystal has a lower symmetry."}, "notes": ["The calculation keeps the crystal's symmetry, so it could miss a gap that needs orbitals or charges to order, or atoms to pair."], "structure": {"cell": {"a": 5.857, "b": 10.136, "c": 5.85, "beta": 109.49}, "sites": [["Y", "2a", 0, 0, 0], ["Y", "4g", 0, 0.3337, 0], ["Y", "4h", 0, 0.1667, 0.5], ["Ta", "2d", 0, 0.5, 0.5], ["N", "4i", 0.2692, 0, 0.7361], ["N", "8j", 0.2327, 0.3455, 0.7338]], "relaxed_in": "r²SCAN", "starting_structure": "a guess, made by putting other elements into a known structure and scaling its cell"}, "values": {"band_gap_eV": 0.0, "band_gap_with_spin_orbit_eV": 0.0}, "ground_state": {"method": "r²SCAN", "program": "dft", "energy_above_hull_meV_per_atom": 29, "band_gap_eV": 0.0, "band_gap_with_spin_orbit_eV": 0.0, "magnetic_order": "none"}, "notes_on_the_results": {"notes": ["When HSE06 is made self-consistent with spin–orbit coupling, there is still no gap."]}, "run_times": {"this_property": ["HSE06 single point with band energies (12 atoms, 5×5×5 k-mesh, bands at 9 k-points): 2.9 min on 16 vCPUs (AMD EPYC).", "HSE06 single point (12 atoms, 5×5×5 k-mesh): 73 s on 16 vCPUs (AMD EPYC).", "r²SCAN+SOC single point with band energies (12 atoms, 192 k-points, with a search for the band edges over many further k-points): 19 s on 16 vCPUs (AMD EPYC).", "HSE06+SOC single point with band energies (12 atoms, 5×5×5 k-mesh, bands at 3 k-points): 22 min on 16 vCPUs (AMD EPYC).", "Together these used 7.1 vCPU-hours."]}}